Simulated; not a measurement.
{"material": "HgI₂ on MoS₂", "family": "stacked monolayers of unlike semiconductors", "design": {"first": "MoS2", "second": "HgI2"}, "what": "The band offsets of one monolayer on another. The barrier for an electron is the second sheet's conduction edge less the first's, and for a hole the first's valence edge less the second's. Where a sheet's two faces are of different elements, the one named last faces the other sheet. A polar sheet's free structure may be given either way up. No sheet's stability was tested. Structures are Cartesian, in Å.", "method": "Each free sheet is relaxed in r²SCAN+rVV10 within its structure type, after a rough relaxation in PBEsol. Its band edges against the vacuum are HSE06's, with r²SCAN's shift by spin–orbit coupling. A slightly strained common cell, relaxed in r²SCAN+rVV10, adds the dipole that joining makes. It stands for a twisted or incommensurate stack, on which the spacing and binding depend. The sheets' mixing of states and screening of each other are left out, as are excitons, and an alloy is one ordered cell. All is in VASP, without spin polarisation.", "check_against_measurements": {"summary": "No barrier for electrons was scored against a measurement in this family. Five between dichalcogenides of Mo, W or Pt were missed by 0.07 eV on average (Baranowski 2017, Li 2021, Catanzaro 2023, Zhao 2024, Zhang 2025). The one that was found for another sheet, from MoS₂ into BN, is converted from two measurements for holes that disagree (Xing 2020, Huberich 2026), and the calculation is 1.3 eV under their mean. The barrier for holes failed its check, mostly through doubtful measurements that it missed by up to 2.8 eV, as from WSe₂ into SnS₂ (Zribi 2019). It was 0.4 to 0.5 eV too small into BN from three dichalcogenides (Ulstrup 2019, Sushko 2020, Magorrian 2022), and 0.4 too large from MoSe₂ into PbI₂ (Xiao 2020). From WS₂ into GaS it is 0.97 eV, against 0.58 for stoichiometric GaS and 0.92 for a sulphur-poor film (Lu 2021). The least change below is a guess from those misses. No binding energy was checked.", "properties": {"barrier for electrons": {"bar": "unchecked", "least_change_taken_as_resolved": "0.6 eV"}}, "failed": {"barrier for holes": "an error in a change of 1.12 eV, against a bar of 0.35 and 1.07 for predicting no change, mostly through three doubtful measurements among nine"}}, "caution": "Some of these results are doubtful; see the notes after them.", "first": {"name": "MoS2", "formula": "MoS2", "structure_type": "trigonal prisms, like MoS₂", "edges_against_the_facing_vacuum_eV": {"r2SCAN": {"valence": -6.111, "conduction": -4.344}, "HSE06": {"valence": -6.361, "conduction": -4.207}, "HSE06_with_spin_orbit_shift": {"valence": -6.286, "conduction": -4.212}}, "edges_in_this_cell's_zone": ["K", "K"], "gap_eV": 2.074, "least_direct_gap_eV": 2.074, "vacuum_rise_from_far_to_facing_side_eV": 0.0, "before_relaxing": {"symbols": ["S", "Mo", "S"], "cell": [[3.1571, 0.0, 0.0], [-1.57855, 2.734129, 0.0], [0.0, 0.0, 17.153204]], "positions": [[-0.0, 1.822753, 7.0], [0.0, 0.0, 8.576602], [-0.0, 1.822753, 10.153204]]}, "relaxed": {"symbols": ["S", "Mo", "S"], "cell": [[3.174149, 0.0, 0.0], [-1.587075, 2.748894, 0.0], [0.0, 0.0, 17.111484]], "positions": [[-0.0, 1.832596, 7.0], [-0.0, 0.0, 8.555742], [-0.0, 1.832596, 10.111484]]}}, "second": {"name": "HgI2", "formula": "HgI2", "structure_type": "tetrahedra that share corners, as in red HgI₂", "edges_against_the_facing_vacuum_eV": {"r2SCAN": {"valence": -6.409, "conduction": -4.161}, "HSE06": {"valence": -6.797, "conduction": -3.962}, "HSE06_with_spin_orbit_shift": {"valence": -6.471, "conduction": -3.911}}, "edges_in_this_cell's_zone": ["0.04 Å⁻¹ from Γ", "0.04 Å⁻¹ from Γ"], "gap_eV": 2.56, "least_direct_gap_eV": 2.56, "vacuum_rise_from_far_to_facing_side_eV": -0.0, "before_relaxing": {"symbols": ["Hg", "I", "I"], "cell": [[4.357, 0.0, 0.0], [0.0, 4.357, 0.0], [0.0, 0.0, 17.43608]], "positions": [[0.0, 0.0, 8.71804], [2.1785, 0.0, 7.0], [0.0, 2.1785, 10.43608]]}, "relaxed": {"symbols": ["Hg", "I", "I"], "cell": [[4.359202, 0.0, 0.0], [0.0, 4.359202, 0.0], [0.0, 0.0, 17.593845]], "positions": [[0.0, 0.0, 8.796923], [2.179601, 0.0, 7.0], [0.0, 2.179601, 10.593845]]}}, "alignment": "type I, with both carriers lowest in MoS₂", "barriers_from_first_into_second_eV": {"electron": 0.27, "hole": 0.216}, "stack": {"principal_strains": [[0.014, -0.0055], [0.0056, -0.0134]], "spacing_A": 3.529, "rigid_binding_meV_per_A2": 11.45, "rise_of_second_sheet_by_the_dipole_eV": -0.031, "before_relaxing": {"symbols": ["S", "Mo", "S", "S", "Mo", "S", "S", "Mo", "S", "S", "Mo", "S", "S", "Mo", "S", "S", "Mo", "S", "S", "Mo", "S", "S", "Mo", "S", "S", "Mo", "S", "S", "Mo", "S", "S", "Mo", "S", "S", "Mo", "S", "S", "Mo", "S", "S", "Mo", "S", "S", "Mo", "S", "Hg", "I", "I", "Hg", "I", "I", "Hg", "I", "I", "Hg", "I", "I", "Hg", "I", "I", "Hg", "I", "I", "Hg", "I", "I"], "cell": [[9.635616, 0.0, 0.0], [1.770281, 13.696494, 0.0], [0.0, 0.0, 24.242329]], "positions": [[8.084462, 4.565498, 7.0], [9.701355, 5.478598, 8.555742], [8.084462, 4.565498, 10.111484], [6.445657, 1.826199, 7.0], [8.062549, 2.739299, 8.555742], [6.445657, 1.826199, 10.111484], [6.577133, 12.783395, 7.0], [6.423744, 0.0, 8.555742], [6.577133, 12.783395, 10.111484], [8.1502, 10.044096, 7.0], [9.767093, 10.957195, 8.555742], [8.1502, 10.044096, 10.111484], [6.511395, 7.304797, 7.0], [8.128287, 8.217896, 8.555742], [6.511395, 7.304797, 10.111484], [4.87259, 4.565498, 7.0], [6.489482, 5.478598, 8.555742], [4.87259, 4.565498, 10.111484], [3.233785, 1.826199, 7.0], [4.850677, 2.739299, 8.555742], [3.233785, 1.826199, 10.111484], [3.365261, 12.783395, 7.0], [3.211872, 0.0, 8.555742], [3.365261, 12.783395, 10.111484], [4.938328, 10.044096, 7.0], [6.55522, 10.957195, 8.555742], [4.938328, 10.044096, 10.111484], [3.299523, 7.304797, 7.0], [4.916415, 8.217896, 8.555742], [3.299523, 7.304797, 10.111484], [1.660718, 4.565498, 7.0], [3.27761, 5.478598, 8.555742], [1.660718, 4.565498, 10.111484], [9.657529, 1.826199, 7.0], [1.638805, 2.739299, 8.555742], [9.657529, 1.826199, 10.111484], [9.789005, 12.783395, 7.0], [0.0, 0.0, 8.555742], [9.789005, 12.783395, 10.111484], [1.726456, 10.044096, 7.0], [3.343348, 10.957195, 8.555742], [1.726456, 10.044096, 10.111484], [9.723267, 7.304797, 7.0], [1.704543, 8.217896, 8.555742], [9.723267, 7.304797, 10.111484], [9.833586, 9.95321, 15.445406], [7.89526, 10.931531, 17.242329], [8.892431, 7.996568, 13.648484], [7.951275, 6.039926, 15.445406], [6.012949, 7.018247, 17.242329], [7.010119, 4.083284, 13.648484], [6.068964, 2.126642, 15.445406], [4.130638, 3.104963, 17.242329], [5.127808, 0.17, 13.648484], [5.956934, 11.909852, 15.445406], [4.018607, 12.888173, 17.242329], [5.015778, 9.95321, 13.648484], [4.074623, 7.996568, 15.445406], [2.136296, 8.974889, 17.242329], [3.133467, 6.039926, 13.648484], [2.192311, 4.083284, 15.445406], [9.889601, 5.061605, 17.242329], [1.251156, 2.126642, 13.648484], [0.31, 0.17, 15.445406], [8.00729, 1.148321, 17.242329], [10.774742, 11.909852, 13.648484]]}, "relaxed": {"symbols": ["S", "Mo", "S", "S", "Mo", "S", "S", "Mo", "S", "S", "Mo", "S", "S", "Mo", "S", "S", "Mo", "S", "S", "Mo", "S", "S", "Mo", "S", "S", "Mo", "S", "S", "Mo", "S", "S", "Mo", "S", "S", "Mo", "S", "S", "Mo", "S", "S", "Mo", "S", "S", "Mo", "S", "Hg", "I", "I", "Hg", "I", "I", "Hg", "I", "I", "Hg", "I", "I", "Hg", "I", "I", "Hg", "I", "I", "Hg", "I", "I"], "cell": [[9.635616, 0.0, 0.0], [1.770281, 13.696494, 0.0], [0.0, 0.0, 24.239509]], "positions": [[8.084022, 4.567267, 7.002612], [9.700332, 5.475291, 8.551705], [8.087914, 4.569157, 10.101543], [6.447366, 1.827829, 7.003928], [8.059841, 2.736935, 8.554061], [6.447401, 1.828101, 10.10911], [6.577451, 12.785602, 7.001904], [6.421272, -0.002762, 8.554188], [6.576628, 12.7818, 10.10183], [8.151867, 10.043891, 7.003931], [9.765373, 10.954559, 8.556161], [8.150606, 10.045436, 10.10961], [6.512858, 7.305739, 7.00382], [8.126008, 8.214487, 8.556442], [6.512264, 7.305453, 10.111774], [4.874222, 4.56601, 7.003853], [6.486729, 5.475901, 8.555723], [4.87396, 4.565815, 10.108475], [3.234812, 1.827946, 7.003694], [4.848717, 2.736477, 8.555453], [3.235885, 1.828008, 10.108061], [3.365481, 12.785993, 7.003732], [3.209005, -0.002403, 8.555254], [3.365649, 12.786224, 10.110867], [4.937903, 10.045249, 7.0], [6.553553, 10.9535, 8.550695], [4.939347, 10.045798, 10.091077], [3.301726, 7.305949, 7.002531], [4.915258, 8.214346, 8.552136], [3.302215, 7.31019, 10.10341], [1.662912, 4.566237, 7.003095], [3.276064, 5.475451, 8.556452], [1.661877, 4.566047, 10.110676], [9.657722, 1.828006, 7.002216], [1.636405, 2.736005, 8.556008], [9.654703, 1.826393, 10.103468], [9.790404, 12.785288, 7.001618], [-0.002886, -0.002756, 8.554152], [9.788891, 12.788669, 10.104748], [1.728001, 10.044308, 7.003854], [3.339776, 10.955118, 8.553873], [1.728695, 10.042424, 10.109131], [9.723684, 7.306784, 7.001703], [1.703049, 8.214758, 8.55273], [9.727355, 7.304238, 10.099865], [9.833489, 9.952727, 15.437943], [7.895733, 10.931803, 17.238608], [8.890357, 7.998913, 13.635405], [7.950251, 6.041362, 15.437109], [6.012796, 7.017658, 17.238639], [7.008065, 4.080933, 13.633031], [6.068422, 2.126892, 15.437752], [4.130474, 3.105057, 17.239509], [5.129603, 0.173588, 13.632832], [5.956689, 11.909853, 15.438872], [4.018668, 12.888327, 17.238332], [5.016232, 9.952562, 13.642179], [4.074932, 7.997488, 15.438121], [2.136293, 8.97469, 17.238461], [3.132158, 6.036956, 13.63226], [2.191814, 4.083837, 15.436481], [9.889132, 5.06171, 17.237804], [1.253548, 2.128487, 13.633709], [0.309715, 0.169753, 15.437281], [8.007893, 1.148133, 17.238208], [10.776868, 11.908084, 13.633716]]}}, "notes_on_the_results": {"warnings": ["One barrier is too near zero for this method to settle the type of alignment."]}, "run_times": ["r²SCAN+rVV10 relaxation of a free sheet in VASP, on 10×10 k-points (3 atoms): 214 s on 16 vCPUs (AMD EPYC).", "r²SCAN and HSE06 bands of a free sheet in VASP, on 18×18 k-points (3 atoms): 207 s on 16 vCPUs (AMD EPYC).", "r²SCAN bands of a free sheet with spin–orbit coupling in VASP, on 36×36 k-points, 2 runs (3 atoms): 238 to 1,358 s each on 16 vCPUs (AMD EPYC, Intel Xeon).", "r²SCAN+rVV10 relaxation of a free sheet in VASP, on 7×7 k-points (3 atoms): 397 s on 16 vCPUs (AMD EPYC).", "r²SCAN and HSE06 bands of a free sheet in VASP, on 12×12 k-points (3 atoms): 164 s on 16 vCPUs (AMD EPYC).", "r²SCAN+rVV10 search for the stack's spacing in VASP, on 3×2 k-points (66 atoms): 687 s on 60 vCPUs (Intel Xeon).", "r²SCAN+rVV10 relaxation of the stack in VASP, on 3×2 k-points (66 atoms): 1,094 s on 60 vCPUs (Intel Xeon).", "r²SCAN+rVV10 energy and dipole of the stack in VASP, on 3×2 k-points (66 atoms): 568 s on 60 vCPUs (Intel Xeon).", "r²SCAN+rVV10 energy and dipole of the stack's lower sheet in VASP, on 3×2 k-points (45 atoms): 326 s on 60 vCPUs (Intel Xeon).", "r²SCAN+rVV10 energy and dipole of the stack's upper sheet in VASP, on 3×2 k-points (21 atoms): 221 s on 60 vCPUs (Intel Xeon)."]}